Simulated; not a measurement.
{"material": "amorphous SiO₂/largely crystalline HfO₂ with an oxide layer of 50% B and 50% Y", "family": "dipole layers between amorphous silica and largely crystalline hafnia", "design": {"dopant": "B", "codopant": "Y", "share": 50}, "added_cations_1e14_per_cm2": {"B": 3.63, "Y": 3.63}, "method": "Learned potentials made this structure. NEP89 quenched the two films, and PET-MAD relaxed them, and then, with every mass set to 25 u, melted the middle of the stack at 5000 K, held it at 3200 K for 4.5 ps, cooled it to 1400 K in 9 ps and then to 100 K, and relaxed it. r²SCAN at 500 eV (PAW, Γ point, dipole correction) then relaxed it for up to 12 steps, towards 0.12 eV/Å. Atoms tagged 0 stayed where the potentials put them, and those tagged 2 moved as one body. The undoped stacks' and crystalline oxides' values were calculated beforehand in the DFT code, with the same PAW files. A threshold shift is the vacuum step of a blank, which is the same stack with a layer of HfO₂, less this stack's.", "check_against_measurements": "This method missed its check: for six elements, differences between mean shifts were 0.32 V off, where 0.25 was allowed and predicting no change gives 0.44. That supports a large change's direction, and not its size. The other quantities are unchecked. No measured shift was compared for B. Measured with Y alone, in other stacks: −0.14 V for 0.1 nm of its oxide, and −0.22 V for 0.7 nm (Zheng et al., IEEE Transactions on Electron Devices, 2022).", "limits": "There is no silicon channel, gate metal or fixed charge, and the layer was put at the interface by hand. The potentials have no explicit long-range electrostatics. PET-MAD's energies favour large dipoles more than r²SCAN's do, so it probably exaggerates differences between layers. The slab's free faces can set its gap. The melt's height is fixed by an assumed volume for each oxide, which the added thickness mostly repeats.", "note": "This is one small glass. Its step scatters from glass to glass by 0.6 to 1.2 V, depending on the layer, so only the mean of many is a prediction. A state's shares are as the DFT code divides it among the atoms, and another division would give other shares.", "zero_of_the_shifts": "The blank only adds HfO₂ to HfO₂, which should shift nothing, yet its vacuum step lies 0.26 ± 0.05 V from that of the stack with no layer, for an unknown cause. So the zero of these shifts is unsure by about that much, and those from the blank were mostly more negative than the measured ones. This layer's mean shift is negative from the blank and positive from the stack with no layer, so the calculation doesn't show which way it moves a threshold.", "threshold_shift_of_all_cells_V": {"mean": -0.194, "standard_error": 0.08, "cells": 128, "mean_from_the_stack_with_no_layer": 0.071}, "r2SCAN": {"vacuum_step_hafnia_less_silica_eV": -1.026, "slab_gap_eV": 3.687, "highest_filled_state_shares": {"O": 0.95, "Si": 0.0, "Hf": 0.04, "B": 0.0, "Y": 0.0}, "lowest_empty_state_shares": {"O": 0.5, "Si": 0.03, "Hf": 0.13, "B": 0.01, "Y": 0.33}, "threshold_shift_V": -0.065, "largest_force_left_eV_per_angstrom": 0.197, "dopants": {"B": {"effective_coordination_number": 2.93, "oxygen_bond_angstrom": 1.373, "share_of_its_oxygens_on_Si": 0.27, "share_of_its_oxygens_on_Hf": 0.55}, "Y": {"effective_coordination_number": 5.06, "oxygen_bond_angstrom": 2.282, "share_of_its_oxygens_on_Si": 0.47, "share_of_its_oxygens_on_Hf": 0.53}}, "Si_O_Si_bridges": 41, "oxygens_on_one_Si": 14, "O_O_bonds": 0}, "structure_from_the_learned_potentials": {"cell_angstrom": [10.5, 10.5, 29.0], "elements": "O O O Si O O Si Si O O O O O O Si O O Si Si O O O Si O O Si Si Si Si O O O Si Si O O O O O O O O O Si O Si O O O O O O Si Si Si O Si O Si O Si O O Si O Si Si O O O O O O O Hf Hf O O O Hf O O O Hf O Hf Hf O O O O Hf O Hf O O Hf O Hf O Hf O O Hf O Hf O O O O O O Hf O O O O Hf Hf Hf O O O O O Hf O Hf O O O Hf Hf Hf O O Hf O Hf O O O O O O O O O B O O Y B O O Y Y O B O Y B O O", "tags": "01010100010011000111100111110000001010000111001100110011100000001111001121211112211112222111111121111222212212222111221122211112121121122122112111111111111111111111", "positions_angstrom": [[1.491, 1.993, 8.795], [1.676, 2.61, 12.618], [9.067, 2.102, 5.289], [6.374, 8.88, 10.411], [9.126, 8.83, 7.447], [0.915, 6.463, 11.62], [10.117, 4.784, 8.171], [3.852, 3.66, 6.458], [1.049, 8.034, 7.513], [4.746, 8.747, 10.196], [8.272, 7.332, 5.446], [5.706, 0.946, 8.016], [7.165, 9.822, 9.381], [0.281, 10.134, 9.001], [5.2, 6.271, 7.073], [8.322, 10.027, 5.251], [3.523, 3.583, 8.018], [0.687, 0.942, 9.832], [0.827, 2.966, 13.95], [8.327, 3.287, 12.016], [8.015, 8.718, 13.568], [2.605, 4.09, 5.546], [10.39, 8.672, 8.449], [1.601, 0.47, 11.108], [8.935, 6.104, 11.596], [8.464, 1.851, 11.261], [7.26, 10.118, 13.14], [10.168, 6.376, 10.596], [1.323, 4.971, 5.92], [8.034, 4.657, 5.643], [4.728, 7.453, 6.067], [4.507, 6.543, 8.52], [7.152, 0.854, 8.767], [3.943, 8.838, 6.363], [2.492, 7.587, 9.986], [4.949, 4.838, 6.368], [10.197, 4.97, 9.749], [9.481, 3.463, 7.467], [6.614, 1.457, 5.57], [8.233, 0.871, 7.548], [0.058, 4.29, 5.181], [6.276, 9.717, 11.836], [9.425, 3.407, 16.042], [3.822, 7.894, 9.151], [1.112, 4.947, 7.548], [1.286, 8.006, 5.901], [9.891, 1.666, 10.509], [2.617, 4.363, 10.227], [4.82, 10.1, 5.936], [6.773, 6.34, 7.334], [7.385, 1.832, 10.024], [10.04, 7.699, 9.697], [9.26, 3.594, 5.85], [5.319, 1.043, 6.426], [2.773, 2.976, 9.332], [5.544, 0.266, 19.464], [2.624, 1.502, 11.866], [9.29, 6.03, 7.531], [9.034, 8.709, 5.822], [0.013, 8.662, 5.173], [8.076, 6.075, 6.45], [2.578, 8.879, 5.512], [1.52, 6.485, 5.423], [8.101, 0.973, 5.925], [6.131, 10.425, 14.254], [2.382, 7.121, 11.555], [7.12, 7.503, 14.267], [5.633, 7.52, 13.564], [3.565, 8.89, 7.942], [4.25, 2.17, 6.03], [3.446, 2.057, 10.547], [8.216, 0.707, 12.404], [6.98, 5.364, 23.121], [7.871, 2.118, 18.197], [4.268, 5.601, 23.221], [4.737, 8.75, 19.465], [2.908, 3.55, 17.366], [5.543, 2.077, 17.065], [9.999, 1.997, 14.192], [4.385, 1.698, 23.26], [8.292, 0.249, 23.263], [6.031, 8.814, 17.856], [0.059, 5.02, 21.226], [9.588, 8.762, 19.464], [7.691, 4.109, 20.202], [7.05, 7.291, 22.434], [1.486, 3.557, 21.652], [5.347, 7.314, 23.654], [0.066, 3.481, 23.24], [5.378, 6.782, 19.189], [3.28, 0.828, 17.122], [8.998, 4.812, 13.015], [10.08, 3.529, 18.931], [1.77, 10.435, 18.215], [8.345, 1.268, 20.902], [3.842, 4.702, 15.568], [9.643, 9.071, 23.056], [3.324, 5.87, 17.658], [3.981, 5.168, 19.614], [8.341, 7.285, 18.827], [9.535, 1.547, 19.257], [8.109, 8.049, 23.827], [8.395, 6.174, 21.29], [9.258, 5.1, 22.814], [5.776, 1.947, 21.827], [0.7, 3.548, 17.258], [2.799, 2.107, 22.179], [4.979, 5.388, 21.406], [8.679, 10.235, 18.465], [2.414, 5.013, 22.658], [3.063, 10.49, 23.42], [8.568, 9.004, 21.346], [6.47, 3.869, 21.672], [2.736, 6.74, 20.208], [3.448, 9.389, 21.106], [0.688, 5.52, 17.583], [10.342, 6.76, 23.3], [4.258, 8.927, 22.89], [6.778, 6.86, 17.662], [4.372, 1.754, 18.823], [4.716, 3.648, 23.735], [5.576, 0.008, 23.38], [8.103, 3.288, 22.719], [6.852, 7.39, 10.611], [7.562, 5.948, 13.811], [9.12, 5.34, 19.52], [2.718, 0.946, 19.702], [9.47, 1.792, 22.597], [2.394, 4.051, 19.966], [0.291, 0.343, 23.208], [1.68, 2.855, 15.308], [7.322, 3.411, 16.841], [6.912, 0.108, 21.755], [1.657, 7.088, 18.448], [5.066, 3.455, 19.587], [2.962, 7.341, 23.116], [1.772, 0.211, 21.687], [0.424, 10.3, 19.905], [1.378, 6.818, 21.909], [5.883, 8.762, 21.487], [0.332, 1.931, 21.067], [0.241, 7.096, 19.925], [0.92, 8.787, 22.023], [7.237, 7.602, 15.842], [2.692, 8.238, 12.626], [5.858, 3.628, 14.932], [3.061, 8.742, 18.377], [5.0, 4.387, 10.86], [9.169, 2.25, 15.263], [8.045, 5.073, 17.75], [8.012, 1.645, 15.572], [3.856, 2.177, 15.503], [3.316, 4.765, 16.879], [3.582, 5.98, 11.714], [5.882, 5.158, 16.688], [4.413, 9.387, 13.044], [6.982, 0.212, 17.223], [0.555, 8.702, 17.859], [3.74, 4.824, 10.88], [0.503, 1.479, 17.703], [6.005, 5.969, 11.906], [5.244, 4.589, 15.634], [0.264, 4.472, 13.724], [3.534, 0.917, 13.073]]}, "structure_after_r2SCAN": {"cell_angstrom": [10.5, 10.5, 29.0], "elements": "O O O Si O O Si Si O O O O O O Si O O Si Si O O O Si O O Si Si Si Si O O O Si Si O O O O O O O O O Si O Si O O O O O O Si Si Si O Si O Si O Si O O Si O Si Si O O O O O O O Hf Hf O O O Hf O O O Hf O Hf Hf O O O O Hf O Hf O O Hf O Hf O Hf O O Hf O Hf O O O O O O Hf O O O O Hf Hf Hf O O O O O Hf O Hf O O O Hf Hf Hf O O Hf O Hf O O O O O O O O O B O O Y B O O Y Y O B O Y B O O", "tags": "01010100010011000111100111110000001010000111001100110011100000001111001121211112211112222111111121111222212212222111221122211112121121122122112111111111111111111111", "positions_angstrom": [[1.491, 1.993, 8.795], [2.066, 2.546, 12.306], [9.067, 2.102, 5.289], [6.342, 8.902, 10.465], [9.126, 8.83, 7.447], [0.917, 6.588, 11.623], [10.117, 4.784, 8.171], [3.852, 3.66, 6.458], [1.049, 8.034, 7.513], [4.769, 8.767, 10.125], [8.272, 7.332, 5.446], [5.706, 0.946, 8.016], [7.176, 9.877, 9.482], [0.245, 10.149, 8.975], [5.2, 6.271, 7.073], [8.322, 10.027, 5.251], [3.523, 3.583, 8.018], [0.716, 0.926, 9.814], [1.079, 2.956, 13.485], [8.331, 3.352, 11.964], [8.168, 8.822, 13.254], [2.605, 4.09, 5.546], [10.39, 8.672, 8.449], [1.729, 0.366, 10.981], [8.951, 6.001, 11.596], [8.496, 1.944, 11.175], [7.288, 10.178, 13.014], [10.171, 6.383, 10.617], [1.323, 4.971, 5.92], [8.034, 4.657, 5.643], [4.728, 7.453, 6.067], [4.507, 6.543, 8.52], [7.152, 0.854, 8.767], [3.943, 8.838, 6.363], [2.52, 7.595, 9.99], [4.949, 4.838, 6.368], [10.254, 4.988, 9.741], [9.481, 3.463, 7.467], [6.614, 1.457, 5.57], [8.233, 0.871, 7.548], [0.058, 4.29, 5.181], [6.143, 9.726, 11.892], [9.495, 3.547, 15.262], [3.837, 7.898, 9.145], [1.112, 4.947, 7.548], [1.286, 8.006, 5.901], [9.972, 1.683, 10.546], [2.683, 4.264, 10.254], [4.82, 10.1, 5.936], [6.773, 6.34, 7.334], [7.457, 1.94, 9.914], [10.022, 7.7, 9.694], [9.26, 3.594, 5.85], [5.319, 1.043, 6.426], [2.819, 2.923, 9.303], [5.726, 0.287, 18.854], [2.882, 1.313, 11.631], [9.29, 6.03, 7.531], [9.034, 8.709, 5.822], [0.013, 8.662, 5.173], [8.076, 6.075, 6.45], [2.578, 8.879, 5.512], [1.52, 6.485, 5.423], [8.101, 0.973, 5.925], [6.299, 10.415, 14.284], [2.432, 7.119, 11.55], [7.438, 7.609, 14.091], [5.871, 7.464, 13.567], [3.565, 8.89, 7.942], [4.25, 2.17, 6.03], [3.645, 1.9, 10.308], [8.147, 0.785, 12.25], [7.18, 5.371, 22.526], [8.064, 2.127, 17.607], [4.468, 5.608, 22.626], [4.881, 8.756, 18.896], [3.155, 3.562, 16.864], [5.719, 2.153, 16.448], [10.271, 1.955, 13.67], [4.585, 1.705, 22.666], [8.492, 0.256, 22.668], [6.081, 8.806, 17.27], [0.248, 5.018, 20.631], [9.796, 8.776, 18.862], [7.892, 4.118, 19.61], [7.25, 7.298, 21.84], [1.686, 3.564, 21.057], [5.546, 7.321, 23.059], [0.266, 3.488, 22.646], [5.567, 6.81, 18.677], [3.466, 0.757, 16.411], [9.158, 4.721, 13.09], [10.266, 3.542, 18.319], [1.957, 10.446, 17.582], [8.547, 1.27, 20.306], [4.098, 4.64, 15.018], [9.842, 9.078, 22.461], [3.552, 5.898, 17.049], [4.174, 5.184, 19.032], [8.513, 7.293, 18.327], [9.723, 1.546, 18.657], [8.309, 8.056, 23.233], [8.595, 6.181, 20.695], [9.458, 5.108, 22.22], [5.975, 1.955, 21.233], [0.961, 3.573, 16.731], [2.999, 2.114, 21.584], [5.178, 5.395, 20.811], [8.873, 10.23, 17.874], [2.614, 5.02, 22.063], [3.263, 10.497, 22.825], [8.767, 9.012, 20.751], [6.67, 3.876, 21.078], [2.952, 6.787, 19.605], [3.626, 9.434, 20.517], [0.925, 5.538, 16.912], [10.541, 6.768, 22.706], [4.458, 8.935, 22.296], [6.965, 6.888, 17.18], [4.587, 1.781, 18.206], [4.915, 3.655, 23.14], [5.776, 0.016, 22.786], [8.303, 3.295, 22.124], [6.855, 7.422, 10.668], [7.901, 6.061, 13.843], [9.322, 5.356, 18.949], [2.92, 0.981, 19.029], [9.67, 1.8, 22.003], [2.539, 4.128, 19.361], [0.49, 0.35, 22.613], [1.871, 2.886, 14.871], [7.52, 3.442, 16.304], [7.112, 0.115, 21.16], [1.852, 7.107, 17.843], [5.243, 3.456, 19.029], [3.161, 7.348, 22.522], [1.972, 0.218, 21.092], [0.638, 10.306, 19.298], [1.578, 6.826, 21.314], [6.083, 8.769, 20.893], [0.531, 1.944, 20.463], [0.443, 7.086, 19.308], [1.12, 8.794, 21.429], [7.691, 7.945, 15.619], [2.818, 8.203, 12.646], [6.22, 3.841, 14.294], [3.233, 8.75, 17.754], [5.053, 4.354, 10.907], [9.361, 2.237, 14.669], [8.264, 5.098, 17.172], [8.284, 1.573, 15.057], [4.06, 2.157, 14.904], [3.561, 4.759, 16.323], [3.602, 5.951, 11.692], [6.053, 5.217, 16.193], [4.477, 9.208, 13.408], [7.15, 0.149, 16.608], [0.738, 8.707, 17.252], [3.787, 4.784, 10.902], [0.679, 1.49, 17.085], [6.235, 5.842, 11.898], [5.502, 4.658, 15.084], [0.563, 4.447, 13.187], [3.762, 0.762, 12.877]]}, "run_times": ["melt and quench of 2 cells with the learned potential PET-MAD, 64 runs (164 atoms): 2,114 to 5,485 s each on 4 vCPUs (AMD EPYC, Intel Xeon).", "r²SCAN relaxation, 128 runs (164 atoms): 118 to 1,173 s each on 16 vCPUs (AMD EPYC, Intel Xeon).", "HSE06 single point, 4 runs (164 atoms): 602 to 1,145 s each on 16 vCPUs (Intel Xeon)."]}